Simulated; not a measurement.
{"formula": "YRh2Sn", "space_group": "I4/mmm", "property": "plasma frequency and Fermi velocity", "method": {"name": "r²SCAN", "program": "The DFT code and BoltzTraP2 26.3.1", "known_error": "In our tests on 28 metals, its plasma frequencies missed the measured ones by 13% in the median and were mostly too high, most of all in the magnets Fe and FeSn, at 1.7 and 2.6 times the measured."}, "notes": ["BoltzTraP2 interpolated the bands from 288 irreducible k-points. The sums over the Fermi surface are at 300 K, without spin–orbit coupling. The plasma frequency is Drude's, unscreened. All electrons are taken to have one mean free path λ, which isn't calculated. Correlations that make electrons heavier are left out."], "structure": {"cell": {"a": 4.498, "c": 7.117}, "sites": [["Y", "2a", 0, 0, 0], ["Rh", "4d", 0, 0.5, 0.25], ["Sn", "2b", 0, 0, 0.5]], "relaxed_in": "r²SCAN", "starting_structure": "a calculated one from the Open Quantum Materials Database"}, "values": {"plasma_frequency_eV": 4.58, "rms_fermi_velocity_1e5_m_per_s": 6.55, "resistivity_times_mean_free_path_1e-16_ohm_m2": 16.0, "lowest_plasma_frequency_eV": 2.58, "highest_plasma_frequency_eV": 7.06, "resistivity_times_mean_free_path_along_best_axis_1e-16_ohm_m2": 7.01, "resistivity_times_mean_free_path_along_worst_axis_1e-16_ohm_m2": 44.1}, "ground_state": {"method": "r²SCAN", "program": "dft", "energy_above_hull_meV_per_atom": 0, "magnetic_order": "none"}, "notes_on_the_results": {"notes": ["The plasma frequency is 2.58 eV in the ab plane and 7.06 along c, with a root mean square of 4.58. On their own k-mesh, these sums have 0.34 states per eV and atom at the Fermi level.", "The resistivity times λ is 44.1 × 10⁻¹⁶ Ω m² in the ab plane and 7.01 along c, with a harmonic mean of 16.0."]}, "run_times": {"this_property": ["r²SCAN single point with band energies, 3 runs (4 atoms, 600 k-points): from 9 s (bands at 105 k-points) to 12 s (bands at 320 k-points) on 4 vCPUs (AMD EPYC), summing to 33 s.", "BoltzTraP2, band interpolation and Boltzmann transport, 2 runs (4 atoms, 4 bands): 9 s (105 irreducible k-points) and 10 s (288 irreducible k-points) on 4 vCPUs (Intel Xeon).", "Together these used 3.5 vCPU-minutes."]}}